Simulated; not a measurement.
{"property": "binding energies and charge levels of a defect pair", "host": "wurtzite ZnO", "formula": "ZnO", "space_group": "P6_3mc", "defect": "In on a site of Zn next to a vacancy of Zn", "symbol": "In_Zn–v_Zn", "method": "The defects' values and the gaps are calculated by DFT, and not measured. The main ones are the hybrid HSE06's, with PBE0's and r²SCAN's beside them where those were obtained. The program is the DFT code (and for some runs version 0.2.0), a plane-wave PAW code, at 420 eV, with one mean-value k-point in each supercell. In every functional the cell is held at r²SCAN's lattice, and the host's sites and the distances between them are r²SCAN's. At each charge r²SCAN relaxed many starts in the small cell (sites, bonds made or broken, spins and random moves), and the best of those in the main cell. HSE06 then relaxed the best few at the charges that might be stable, with further starts where a carrier might settle on one atom. PBE0, whose gap is wider, relaxed HSE06's lowest states again. Charged cells have Kumagai and Oba's correction (Phys. Rev. B 89, 195205), by our own code, with the static permittivity. Band edges are the perfect crystal's in the same functional, a hybrid's from a coarse mesh plus r²SCAN's change to a fine one, and they aren't shifted to the measured gap. As a check of the size, r²SCAN's lowest structures were relaxed again in the large cell. There is no spin–orbit coupling, dispersion term or vibrational energy. Each run's spin is collinear and fixed. Open shells with no net spin were tried only on dangling bonds in a covalent crystal, or where some moments had turned over by themselves. Holes on separate anions were mostly tried only with parallel spins, so their net spin is undecided.", "known_error": "Against 60 measured levels of pairs, most of them in Si and none a deep one in an oxide, this method's HSE06 missed by 0.09 eV on average and by at most 0.42, so close levels or spins may be in the wrong order, and 14 of the 60 came out metastable or at or beyond a band's edge. Against 18 measured binding energies HSE06 missed by 0.21 eV on average and by at most 0.74, nearly always binding too strongly. Other functionals' values weren't checked against measurements. Levels in wide-gap oxides and nitrides are probably less sure, since they move with the share of exact exchange. The large cell moved about 95% of r²SCAN's levels and bindings by 0.09 eV or less, though it tends to move a layered host's further. Searching 61 defects again, with three times the random moves, found a lower state in HSE06 for 5 of them, by 0.2 to 0.5 eV, and at 7 of 183 stable charges.", "definitions": "The two parts are nearest neighbours of their kinds of site, and an interstitial lies beside its partner or on an atom beside it. A binding energy is the separate parts' energy less the pair's, so it's positive where they attract. At a fixed charge the parts share it in the cheapest way that their counted states allow, which may leave a hole (h⁺) or an electron (e⁻) to the crystal. At a given Fermi level each has its own stable charge, and electrons come and go at that level. A neutral defect is the lowest of its neutral state and its charged ones with their carriers given to the crystal, at the band's edge or self-trapped. Each charge has the lowest sites, shape and spin that were found for it, so a level may join states on unlike sites. Levels are thermodynamic. Stable charges, structures and unlabelled values are HSE06's. A level at or just beyond an edge is of a localised state, and may lie inside the real gap, above all where HSE06's is too narrow. Another functional's values are for the same charges, from its own valence band, and may lie outside its own gap. They're left out where no such state was obtained in it, or its lowest isn't counted. A state isn't counted if a carrier has over 30% of its weight spread on the far half of the atoms, so shallow, hydrogen-like levels are missing, and such a donor or acceptor shows as charged across the gap. Nor is one in which the host breaks down at an extreme charge, by joining its anions with more holes than the parts bring or by further atoms leaving their sites, though most that have a milder charge's shape do count, as do most pairs with v_O at +2. Such states weren't searched in full. A state's energy is its cell's less the perfect cell's, with its electrons exchanged at the valence band's top and no reservoir for its atoms. Its nearest atoms are in Å from its middle. An atom's moment is the spin in its share of the cell, which can be a neighbour's dangling bond's. A small v is a vacancy.", "notes_with_values_in_HSE06_unless_they_name_another_method": [], "band_gap_eV": {"HSE06": 2.53, "PBE0": 3.21, "r2SCAN": 1.24}, "binding_energies": {"at_fixed_charge": [{"reaction": "In_Zn(+1) + v_Zn(0) → In_Zn–v_Zn(+1)", "binding_eV": {"HSE06": 0.48, "PBE0": 0.48, "r2SCAN": 0.39, "r2SCAN_in_the_large_cell": 0.42}}, {"reaction": "In_Zn(+1) + v_Zn(-1) → In_Zn–v_Zn(0)", "binding_eV": {"HSE06": 0.8, "PBE0": 0.8, "r2SCAN": 0.76, "r2SCAN_in_the_large_cell": 0.73}}, {"reaction": "In_Zn(+1) + v_Zn(-2) → In_Zn–v_Zn(-1)", "binding_eV": {"HSE06": 1.09, "PBE0": 1.09, "r2SCAN": 1.07, "r2SCAN_in_the_large_cell": 1.07}}], "by_fermi_level_in_HSE06": [{"fermi_level": "the valence band's top", "reaction": "In_Zn(+1) + v_Zn(+1) + e⁻ → In_Zn–v_Zn(+1)", "binding_eV": {"HSE06": 0.14}}, {"fermi_level": "mid-gap", "reaction": "In_Zn(+1) + v_Zn(-2) → In_Zn–v_Zn(-1)", "binding_eV": {"HSE06": 1.09}}, {"fermi_level": "the conduction band's bottom", "reaction": "In_Zn(+1) + v_Zn(-2) → In_Zn–v_Zn(-1)", "binding_eV": {"HSE06": 1.09}}], "between_neutral_defects_in_HSE06": {"binding_eV": {"HSE06": 2.59}, "with_their_carriers_in_the_crystal": ["In_Zn(+1)"]}, "further_apart_in_r2SCAN": {"charge": -1, "about": "Some pairings beyond nearest neighbours, on the nearest pair's kinds of site, each relaxed once at its spin, with no search. A negative energy means that it's bound more strongly.", "pairings": [{"sites_apart_Å": 4.56, "energy_above_the_nearest_pair_eV": {"r2SCAN": 0.37}}, {"sites_apart_Å": 4.56, "energy_above_the_nearest_pair_eV": {"r2SCAN": 0.4}}, {"sites_apart_Å": 4.56, "energy_above_the_nearest_pair_eV": {"r2SCAN": 0.41}}, {"sites_apart_Å": 4.56, "energy_above_the_nearest_pair_eV": {"r2SCAN": 0.42}}]}}, "stable_charges_in_HSE06": [1, 0, -1], "charge_transition_levels": [{"transition": "(+1/0)", "above_valence_band_eV": {"HSE06": 0.42, "PBE0": 0.79, "r2SCAN": -0.18, "r2SCAN_in_the_large_cell": -0.11}, "below_conduction_band_in_HSE06_eV": 2.11}, {"transition": "(0/-1)", "above_valence_band_eV": {"HSE06": 0.8, "PBE0": 1.17, "r2SCAN": 0.27, "r2SCAN_in_the_large_cell": 0.24}, "below_conduction_band_in_HSE06_eV": 1.73}], "parts_alone": {"In_Zn": {"stable_charges_in_HSE06": [1], "charge_transition_levels": []}, "v_Zn": {"stable_charges_in_HSE06": [1, 0, -1, -2], "charge_transition_levels": [{"transition": "(+1/0)", "above_valence_band_eV": {"HSE06": 0.34, "PBE0": 0.71, "r2SCAN": -0.18}, "below_conduction_band_in_HSE06_eV": 2.19}, {"transition": "(0/-1)", "above_valence_band_eV": {"HSE06": 0.74, "PBE0": 1.11, "r2SCAN": 0.19, "r2SCAN_in_the_large_cell": 0.2}, "below_conduction_band_in_HSE06_eV": 1.79}, {"transition": "(-1/-2)", "above_valence_band_eV": {"HSE06": 1.09, "PBE0": 1.47, "r2SCAN": 0.57, "r2SCAN_in_the_large_cell": 0.58}, "below_conduction_band_in_HSE06_eV": 1.44}]}}, "states": [{"method": "HSE06", "charge": 2, "stable_for_fermi_levels_eV": null, "net_spin_μB": 3, "structure": "One In lies on a 4-fold site of Zn, with 4 O at 2.00 to 2.07 Å. A 4-fold site of Zn is empty, 3.11 Å from the In. Its largest moments, in μB, are 0.88 on O, 0.87 on O and 0.86 on O.", "energy_eV": {"HSE06": 1041.326}, "of_which_Kumagai_Oba_correction_eV": 0.588}, {"method": "HSE06", "charge": 1, "stable_for_fermi_levels_eV": [0.0, 0.42], "net_spin_μB": 2, "structure": "One In lies on a 4-fold site of Zn, with 4 O at 1.99 to 2.14 Å. A 4-fold site of Zn is empty, 2.96 Å from the In. Its largest moments, in μB, are 0.87 on O and 0.87 on O.", "energy_eV": {"HSE06": 1041.098}, "of_which_Kumagai_Oba_correction_eV": 0.108, "nearest_atoms": ["In 0.00 -0.89 1.18", "O 0.00 1.08 0.85", "O 0.00 -1.08 -1.71", "O 1.70 -1.95 0.76", "O -1.70 -1.95 0.76", "O 0.00 -0.98 3.32", "O 1.84 1.96 -1.89", "O -1.84 1.96 -1.89"], "next_state_found": {"method": "HSE06", "higher_by_eV": {"HSE06": 0.23}, "net_spin_μB": 2, "structure": "One In lies on a 4-fold site of Zn, with 4 O at 1.99 to 2.08 Å. A 4-fold site of Zn is empty, 3.13 Å from the In. Its largest moments, in μB, are 0.86 on O and 0.82 on O."}}, {"method": "HSE06", "charge": 0, "stable_for_fermi_levels_eV": [0.42, 0.8], "net_spin_μB": 1, "structure": "One In lies on a 4-fold site of Zn, with 4 O at 1.98 to 2.16 Å. A 4-fold site of Zn is empty, 2.94 Å from the In. Its largest moments, in μB, are 0.87 on O.", "energy_eV": {"HSE06": 1041.517}, "of_which_Kumagai_Oba_correction_eV": 0, "nearest_atoms": ["In -0.77 0.45 1.17", "O 0.94 -0.51 0.96", "O -2.55 -0.50 0.78", "O -0.84 2.47 0.79", "O -0.97 0.58 -1.65", "O 0.79 -2.46 -1.83", "O -0.85 0.48 3.32", "O 2.62 0.62 -1.87"], "next_state_found": {"method": "HSE06", "higher_by_eV": {"HSE06": 0.07}, "net_spin_μB": 1, "structure": "One In lies on a 4-fold site of Zn, with 4 O at 1.98 to 2.09 Å. A 4-fold site of Zn is empty, 3.11 Å from the In. Its largest moments, in μB, are 0.87 on O."}}, {"method": "HSE06", "charge": -1, "stable_for_fermi_levels_eV": [0.8, 2.53], "net_spin_μB": 0, "structure": "One In lies 0.33 Å from a 4-fold site of Zn, with 4 O at 1.97 to 2.18 Å. A 4-fold site of Zn is empty, 2.91 Å from the In.", "energy_eV": {"HSE06": 1042.316}, "of_which_Kumagai_Oba_correction_eV": 0.235, "nearest_atoms": ["In -0.78 0.45 1.14", "O 0.93 -0.54 1.07", "O -2.56 -0.51 0.80", "O -0.84 2.48 0.81", "O -1.00 0.58 -1.59", "O 2.56 0.59 -1.80", "O 0.78 -2.52 -1.81", "O -0.86 0.49 3.32"], "next_state_found": {"method": "HSE06", "higher_by_eV": {"HSE06": 0.06}, "net_spin_μB": 0, "structure": "One In lies on a 4-fold site of Zn, with 4 O at 1.98 to 2.08 Å. A 4-fold site of Zn is empty, 3.09 Å from the In."}}], "search": {"charges_tried": [-3, -2, -1, 0, 1, 2], "r2SCAN_relaxations_in_the_small_cell": 299, "r2SCAN_relaxations_in_the_main_cell": 27, "HSE06_relaxations": 19}, "host_crystal": {"lattice": "relaxed in r²SCAN", "primitive_cell_Å": ["3.2351 0.0000 0.0000", "-1.6176 2.8017 0.0000", "0.0000 0.0000 5.2112"], "atoms_Å": ["Zn 0.0000 1.8678 5.2096", "Zn 1.6176 0.9339 2.6040", "O 0.0000 1.8678 1.9767", "O 1.6176 0.9339 4.5823"], "static_permittivity_in_r2SCAN_xx_yy_zz": [8.8, 8.8, 9.7], "supercells": {"small": {"atoms": 72, "nearest_image_Å": 10}, "main": {"atoms": 140, "nearest_image_Å": 12.4, "matrix": [[2, 4, -1], [1, -3, -1], [-4, -3, -1]], "k_point": [0.23, -0.23, 0.25]}, "large": {"atoms": 280, "nearest_image_Å": 16}}}, "run_times": ["search of many r²SCAN relaxations, four at a time, in the small cell, 10 runs (71 to 72 atoms): 360 to 1,338 s each on 16 vCPUs (AMD EPYC).", "r²SCAN relaxation, in the main cell, 32 runs: 40 to 287 s each on 8 vCPUs (AMD EPYC, Intel Xeon).", "HSE06 band edges, in the primitive cell (4 atoms): 8 s on 32 vCPUs (AMD EPYC).", "r²SCAN band edges, in the primitive cell, 2 runs (4 atoms): 5 to 10 s each on 32 vCPUs (AMD EPYC).", "HSE06 relaxation, in the main cell, 20 runs: 5 to 22 s each on one H100.", "r²SCAN relaxation, in the large cell: 57 s on 32 vCPUs (AMD EPYC).", "r²SCAN relaxation, in the large cell, 3 runs: 5 to 8 s each on one H100.", "PBE0 relaxation, in the main cell, 4 runs: 5 to 10 s each on one H100.", "PBE0 band edges, in the primitive cell (4 atoms): 7 s on 32 vCPUs (AMD EPYC)."]}